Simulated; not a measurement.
{"formula": "Mg4Au3As", "space_group": "R-3m", "property": "electric field gradients and quadrupole couplings", "method": {"name": "r²SCAN", "program": "dft", "known_error": "These runs use's own PAW data, which differ from the ground state's."}, "notes": ["The gradients are for atoms at rest. Vzz is the tensor's principal value of largest size. A coupling is the size of eQVzz/h, for the isotope's tabulated quadrupole moment Q (Stone, IAEA, INDC(NDS)-0833, 2021). A site's number counts its element's sites in the structure's order.", "Spin–orbit coupling is left out, which can move the gradients at and beside Au. In our tests it moved some heavy elements' by next to nothing, and Bi's in Bi₂Se₃ by over half."], "caution": "Some of these results are doubtful; see the notes after them.", "values": {"sites": {"Mg1": {"Vzz_1e21_V_per_m2": -0.22, "asymmetry": 0.0, "isotope": "25Mg", "quadrupole_coupling_size_MHz": 1.08, "highest_NQR_line_MHz": 0.323}, "Mg2": {"Vzz_1e21_V_per_m2": 0.65, "asymmetry": 0.0, "isotope": "25Mg", "quadrupole_coupling_size_MHz": 3.14, "highest_NQR_line_MHz": 0.943}, "Au1": {"Vzz_1e21_V_per_m2": -6.62, "asymmetry": 0.0, "Vzz_axis": "along c (towards a neighbouring Mg)", "isotope": "197Au", "quadrupole_coupling_size_MHz": 87.5, "highest_NQR_line_MHz": 43.8}, "Au2": {"Vzz_1e21_V_per_m2": 6.4, "asymmetry": 0.0, "Vzz_axis": "along c (towards a neighbouring Mg)", "isotope": "197Au", "quadrupole_coupling_size_MHz": 84.7, "highest_NQR_line_MHz": 42.3}, "As": {"Vzz_1e21_V_per_m2": -2.02, "asymmetry": 0.0, "isotope": "75As", "quadrupole_coupling_size_MHz": 15.2, "highest_NQR_line_MHz": 7.59}}}, "structure": {"cell": {"a": 4.624, "c": 23.463}, "sites": [["Mg", "6c", 0, 0, 0.1223], ["Mg", "6c", 0, 0, 0.3768], ["Au", "3a", 0, 0, 0], ["Au", "6c", 0, 0, 0.2595], ["As", "3b", 0, 0, 0.5]], "relaxed_in": "r²SCAN", "starting_structure": "a calculated one from the Alexandria database"}, "ground_state": {"method": "r²SCAN", "program": "dft", "energy_above_hull_meV_per_atom": 116, "magnetic_order": "none"}, "notes_on_the_results": {"notes": ["By Löwdin's projections in the DFT code, Au1's d orbitals hold 9.82 electrons, and dxy + dx²−y² − (dxz + dyz)/2 − dz² is +0.01, with z along the axis of Vzz; Au2's d orbitals hold 9.83 electrons, and dxy + dx²−y² − (dxz + dyz)/2 − dz² is 0.00, with z along the axis of Vzz. These counts move charge from anions to cations, so they compare only between sites with like neighbours, and to about 0.03 electron. A positive imbalance makes Vzz more positive, but uneven p orbitals, which aren't counted, often outweigh it.", "The gradient at Au1 and Au2 is less sure than the known error says. Those of linear gold(I) were 11 to 38% too small, and those of square-planar gold(III) up to 1.9 mm/s off, most of all where the measured one is near zero.", "At Mg1, Mg2 and As, a coarser mesh of k-points may change the gradient by up to a quarter, or by 0.04 × 10²¹ V/m² where it is small."]}, "run_times": {"this_property": ["r²SCAN single point with electric field gradients (8 atoms, 2,916 k-points): 2.0 min on 4 vCPUs (Intel Xeon).", "r²SCAN single point with electric field gradients on a coarser k-mesh as a check (8 atoms, 1,372 k-points): 59 s on 4 vCPUs (Intel Xeon).", "r²SCAN single point (8 atoms, 784 k-points): 18 s on 4 vCPUs (AMD EPYC).", "Together these used 13 vCPU-minutes."]}}